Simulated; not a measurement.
{"step": "ZrBr4* + AlCl3* → AlBrCl3* + ZrBr3*", "face": "D0₂₃-ZrAl₃(110)", "about": "Part of a network of reactions for the thermal atomic layer deposition of ZrAl3 on itself. The slab was cut from the crystal at rev-vdW-DF2's lattice (a = 4.007, c = 17.296 Å), and is 8.6 Å thick, with its lowest 57% of atoms held and Al outermost. In rev-vdW-DF2 it had the lowest surface energy of 26 endings of 5 low-index faces that aren't polar, each in its smallest cell, at chemical potentials midway between those of the film's equilibria with its two neighbouring solids. In rev-vdW-DF2's tests of this slab with Cl, CO and an adatom, a finer k-mesh than the energies' moved an energy of adsorption by up to 0.03 eV (1.9%), a wider cell (where the site was the same) by 0.01 eV (0.7%), and more held layers by 0.05 eV (3.6%), where the percentages are of those energies' mean size. The film is taken to be this form of the crystal, though it may grow in another, or be amorphous.", "method": "Plane-wave PAW DFT in our DFT code. rev-vdW-DF2 made the structures and vibrations, from starts that learned potentials proposed, and r²SCAN+rVV10, optB88-vdW and RPBE are single points on those structures. optB88-vdW is close kin to rev-vdW-DF2, so their agreement shows little, and RPBE has no dispersion, so it binds large fragments too weakly. A star marks what is adsorbed. Each fragment is alone in its cell on a clean face, where a film that grows is crowded and rough. Energies are electronic, with no zero-point energy unless they say so. The slab is Al66Zr18, with its lowest 48 atoms held, in a cell of 1.47 nm² by 25 Å, with a dipole correction. Its k-mesh is 2×2 shifted for structures and 3×3 shifted for energies, which are extrapolated from a Gaussian smearing of 0.2 eV. Each energy had a search for lower electronic states. rev-vdW-DF2's also tested for a magnet, and the other methods have spin only where it found one. Wavenumbers are with the slab held still, so by the reduced mass the stretch of a bond to one of its atoms is too low, by up to about half where that atom is much the lighter. Reactants and products are each at their lowest found, and apart, from runs that aren't among those timed here. For a metal complex that any cycle doses, a whole silane, H2, O2, O3 and N2O, that is only among the forms in which it lands from the gas. Atoms count as bonded within 1.22 times the sum of their covalent radii plus 0.1 Å, and hollows of different stacking aren't told apart.", "search": "The learned potential PET-MAD began 36 scans and 80 guesses with the bonds half made, and refined the lowest, which it also tried at 24 other places. Another learned potential climbed from 32 copies of the lowest tops. DFT tried 4 of the lowest paths, and a lower one may exist. Moves between sites and conformers are taken to be faster than the step. One calculator jumped between all these structures, which is the likely cause of any warning on its trajectory's energy.", "known_errors": ["Against 15 barriers of small molecules on Ru, Rh, Ir and NiAl, derived from measurements (three are those of functionals that match molecular beams, one of them RPBE), the mean absolute error was 0.41 eV (46% of the mean size) in rev-vdW-DF2, 0.50 (55%) in r²SCAN+rVV10, 0.35 (39%) in optB88-vdW and 0.16 (18%) in RPBE. On average rev-vdW-DF2 put the 7 from the gas 0.56 eV (77%) too low, the 5 splittings on the surface 0.29 eV (31%) too low and the 3 recombinations 0.28 eV (22%) too high. In rev-vdW-DF2, 29 differences between them of over 0.2 eV (0.87 on average) were 58% off, and 86% had the right sign. So rev-vdW-DF2 missed our pass mark (0.2 eV and 25%, with differences under 50% off and 85% right in sign). RPBE met it. Trends between faces are barely tested. No measured case had a halogen, a precursor or a large ligand, or was on Mo or a silicide.", "In all 26 whole reactions that were checked against tabulated enthalpies (of metal halides, carbonyls and RuO₄), all four methods put the way from the gaseous precursor to the film too far uphill, by a mean 1.6 to 1.9 eV a molecule (47% to 57% of the mean size). Their spread doesn't show this error, and how it's shared among the steps is unknown.", "A random 162 steps were searched again on PET-MAD alone, about three times as hard and from another seed. In rev-vdW-DF2 its top was over 0.1 eV lower (about 14% of a typical barrier) in 24, and that much higher in 11. Only 10 of the lower ones were converged saddles that lead to the products, and those were at most 0.5 eV lower.", "As a test of the program alone, VASP made r²SCAN+rVV10 single points on the same structures for 1099 steps of smaller fragments without spin. Its barriers differed from our DFT code's by a mean 0.004 eV (0.6% of their mean size), and by at most 0.03."], "outcome": "The top is a saddle that was converged on DFT's forces, with a negative curvature along its mode. DFT relaxations from its two sides gave the structures before and after it. Those could stop at 0.05 eV/Å, so either may be a shelf and no true minimum.", "top_above_the_reactants_eV": {"r²SCAN+rVV10": 2.4, "optB88-vdW": 2.25, "RPBE": 2.3}, "rates": {"about": "By transition-state theory, at kT/h over the highest in free energy of the top and the two sides, with no tunnelling, diffusion or count of equivalent paths. Where two fragments meet, a constant is per site, and is to be multiplied by both coverages. The adsorbate's atoms vibrate harmonically on a rigid slab, with imaginary modes and those under 50 cm⁻¹ raised to that, which understates the entropy of what is loosely bound.", "°C": [200, 300, 400], "forward": {"rev-vdW-DF2_zero_point_change_to_the_top_eV": -0.01, "rev-vdW-DF2_prefactor_over_the_top_at_300_°C_per_s": "7.6e+12", "log10_rate_constant_per_s": {"rev-vdW-DF2": [-11.1, -6.9, -4.0], "r²SCAN+rVV10": [-12.6, -8.1, -5.0], "optB88-vdW": [-11.0, -6.8, -3.9], "RPBE": [-11.5, -7.2, -4.2], "range": [1.6, 1.3, 1.1], "range_without_RPBE": [1.6, 1.3, 1.1]}}}, "in_rev-vdW-DF2": {"apart": {"ZrBr4*": "Zr to 4 Al and 1 Zr; Br to 1 Al (×4)", "AlCl3*": "Al to 4 Al and 1 Zr; Cl to 1 Al (×2)", "ZrBr3*": "Zr to 4 Al and 1 Zr; Br to 1 Al (×3)"}, "along_the_path": {"before": {"eV_against_the_top_on_the_structures_mesh": -1.89, "parting_Zr1–Br2_Å": 2.71, "forming_Br2–Al6_Å": 6.86, "bonded": "Zr to 5 Al; Br to 1 Al (×4); Al to 3 Al and 1 Zr; Cl to 1 Al (×3)"}, "top": {"eV_against_the_top_on_the_structures_mesh": 0.0, "parting_Zr1–Br2_Å": 5.12, "forming_Br2–Al6_Å": 2.92, "bonded": "Zr to 4 Al and 1 Zr; Br to 1 Al (×3); Al to 4 Al; Cl to 1 Al (×3)"}, "after": {"eV_against_the_top_on_the_structures_mesh": -0.03, "parting_Zr1–Br2_Å": 5.15, "forming_Br2–Al6_Å": 2.55, "bonded": "Zr to 4 Al and 1 Zr; Br to 1 Al (×3); Al to 3 Al; Cl to 1 Al (×3)"}}, "at_the_top": {"bonds_to_the_slab_Å": {"Zr1–Al(s)": [2.78, 2.92, 3.1, 3.1], "Zr1–Zr(s)": [3.75], "Br2–Al(s)": [2.44], "Br3–Al(s)": [2.63], "Br4–Al(s)": [2.67], "Al6–Al(s)": [2.71, 2.9, 2.97, 3.16], "Cl7–Al(s)": [2.4], "Cl8–Al(s)": [2.4], "Cl9–Al(s)": [2.51]}, "own_bonds_Å": {"Zr1–Br3": 2.68, "Zr1–Br4": 2.6, "Zr1–Br5": 2.57, "Br2–Al6": 2.92, "Al6–Cl7": 2.37, "Al6–Cl8": 2.3}, "bader_charge_e": -2.2, "bader_charges_e": {"Zr1": 1.47, "Br2": -0.77, "Br3": -0.69, "Br4": -0.65, "Br5": -0.57, "Al6": 1.57, "Cl7": -0.86, "Cl8": -0.85, "Cl9": -0.85}, "work_function_eV": {"clean": 4.21, "with_it": 4.8}, "d_band_centre_of_the_bonded_atoms_when_clean_eV": 1.24, "largest_move_of_a_slab_atom_Å": 0.22, "wavenumbers_cm-1": "64i 22 34 35 38 41 43 46 67 71 86 95 108 109 122 135 142 154 158 173 197 217 223 231 261 298 388", "structure_Å": "Zr1 0.00 0.00 1.52; Br2 1.70 4.77 2.28; Br3 -2.20 1.25 2.40; Br4 2.30 0.28 2.71; Br5 -0.57 -2.12 2.86; Al6 4.51 4.87 1.49; Cl7 6.72 4.84 2.34; Cl8 4.42 2.74 2.35; Cl9 4.19 6.99 2.24; Zr(s) -1.63 -1.55 -1.48; Al(s) 0.31 0.48 -1.34; Al(s) 0.84 -2.15 -0.03; Al(s) 2.75 -0.03 0.10; Al(s) -2.33 1.07 -0.22; Al(s) 1.70 5.07 -0.14; Al(s) 4.30 4.50 -1.18; Al(s) 4.73 2.06 0.08; Al(s) 6.91 4.12 0.06; Al(s) 3.69 7.17 -0.22"}}, "notes": ["AlBrCl3* has no energy, as it relaxed to AlCl3* + Br*."], "run_times": ["a search for a fragment's poses with the learned potential PET-MAD (89 atoms): 825 s on 16 vCPUs (Intel Xeon).", "a search for a step's saddles with the learned potential PET-MAD (93 atoms): 3,561 s on 16 vCPUs (Intel Xeon).", "rev-vdW-DF2 search for a saddle and its ends in our DFT code, with the learned potential PET-MAD choosing the steps, 2 runs (93 atoms): 933 to 1,695 s each on 16 vCPUs (Intel Xeon).", "rev-vdW-DF2 relaxation of a slab in our DFT code (84 atoms): 34 s on 16 vCPUs (Intel Xeon).", "rev-vdW-DF2 single point on a slab in our DFT code, with a search for lower electronic states, 3 runs (84 to 93 atoms): 63 to 523 s each on 16 vCPUs (AMD EPYC, Intel Xeon).", "r²SCAN+rVV10 single point on a slab in our DFT code, with a search for lower electronic states, 2 runs (84 to 93 atoms): 99 to 118 s each on 16 vCPUs (AMD EPYC).", "optB88-vdW single point on a slab in our DFT code, with a search for lower electronic states, 2 runs (84 to 93 atoms): 56 to 61 s each on 16 vCPUs (AMD EPYC, Intel Xeon).", "RPBE single point on a slab in our DFT code, with a search for lower electronic states, 2 runs (84 to 93 atoms): 29 to 31 s each on 16 vCPUs (AMD EPYC).", "searches for saddles and their ends with a learned potential, and not DFT (93 atoms): 32 s on one shared H100.", "rev-vdW-DF2 force constants of an adsorbate by finite differences in our DFT code, 2 runs (93 atoms): 731 to 898 s each on 16 vCPUs (Intel Xeon)."]}